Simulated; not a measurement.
{"formula": "ZrCoAu", "space_group": "Cmcm", "property": "magnetic ordering temperature, exchange couplings and magnons", "method": {"name": "r²SCAN linear response, with a classical Monte Carlo", "program": "The DFT code and UppASD 6.0.2"}, "notes": ["The spins are turned slightly, with all the electrons free to relax, and the energy is mapped on E = −Σ J e·e over pairs of unit vectors, so a positive J favours parallel spins.", "The model leaves out anisotropy, which can hold a collinear order against a small gain.", "The Curie–Weiss temperature is much rougher than an ordering temperature, and can have the wrong sign where couplings compete.", "A coupling's neighbours are the number of such pairs that an atom of its first site has, on average.", "The values leave out spin–orbit coupling.", "The remaining notes are on the crystal's structure and ground state.", "r²SCAN puts the magnetic metals Cr, Fe and Co too low in energy beside many of their compounds, so one that has been made can seem unstable, most of all where that element is among its competing phases.", "r²SCAN can give a metal moments that are too large, or that the real one lacks, and can choose the wrong order."], "caution": "Some of these results are doubtful; see the notes after them.", "structure": {"cell": {"a": 3.387, "b": 16.419, "c": 3.622}, "sites": [["Zr", "4c", 0, 0.1069, 0.25], ["Co", "4c", 0, 0.4578, 0.25], ["Au", "4c", 0, 0.2956, 0.25]], "relaxed_in": "r²SCAN", "starting_structure": "a calculated one from the Alexandria database"}, "values": {"neel_temperature_K": null, "mean_field_temperature_K": 695, "curie_weiss_temperature_K": 695, "model_keeps_the_order": false, "magnon_bandwidth_meV": null, "mean_spins_with_what_they_induce_μB": {"Co": 0.94}, "chief_couplings": [{"pair": "Co–Co", "distance_Å": 2.28, "neighbours": 2, "spins": "parallel", "J_meV": 55.5}, {"pair": "Co–Co", "distance_Å": 3.39, "neighbours": 2, "spins": "parallel", "J_meV": 34.5}, {"pair": "Co–Co", "distance_Å": 3.62, "neighbours": 2, "spins": "parallel", "J_meV": 3.6}, {"pair": "Co–Co", "distance_Å": 4.08, "neighbours": 4, "spins": "parallel", "J_meV": -9.3}, {"pair": "Co–Co", "distance_Å": 5.61, "neighbours": 2, "spins": "parallel", "J_meV": 9.4}, {"pair": "Co–Co", "distance_Å": 6.77, "neighbours": 2, "spins": "parallel", "J_meV": 7.1}, {"pair": "Co–Co", "distance_Å": 7.15, "neighbours": 4, "spins": "parallel", "J_meV": -4.1}, {"pair": "Co–Co", "distance_Å": 7.26, "neighbours": 4, "spins": "opposed", "J_meV": 0.6}]}, "ground_state": {"method": "r²SCAN", "program": "dft", "energy_above_hull_meV_per_atom": 51, "magnetic_order": "antiferromagnetic", "kind_of_order_is_decided_in_this_method": false}, "notes_on_the_results": {"notes": ["In this calculation it is a metal. The moment on Zr (0.22 μB) counts as induced, and not as a spin. Induced moments are by Hirshfeld's partitioning.", "All of one atom's couplings add up to: Co +179 meV. In such a sum each counts as positive where it favours this order. The model fades them out between 12 and 24 Å, and each sum is of the faded ones, though the chief couplings are given whole. In the model, parallel spins lie 0.43 meV per spin below this order, with the structure held.", "Cooled in UppASD, the model ends in another collinear order, 0.43 meV per spin below this order. That gain is 0.5% of the cooled state's energy. In that state the Co–Co pairs at 7.26 Å that are opposed in this order have a mean cosine of +1.00, and the Co–Co pairs at 8.38 Å that are opposed in this order have a mean cosine of +1.00.", "In a classical Monte Carlo (UppASD) the cooled state orders at 337 K, against 695 K in mean field. Since that state isn't the collinear order that was calculated, only the mean-field figure, which is nearly the same for both, is given as a value. In one direction its order has next to no stiffness, since its layers or chains are hardly coupled or since couplings cancel, and a lone layer or chain of such spins never quite orders. So the Monte Carlo's figure is only an estimate: the temperature at which the order spreads across the finite sample that was simulated, or across one of its layers. Whether and where the real crystal orders would depend on its anisotropy and on quantum fluctuations, which are left out.", "The response is on a k-mesh of 576 points, with a smearing of 0.1 eV.", "A metal's distant couplings converge slowly. In our test on 142 metals of up to 16 atoms, by the force theorem, a k-mesh 1.5 times as fine, with the couplings faded out by 36 Å, changed the mean-field temperature by a median 1%. It changed those stiffnesses and magnon speeds that we would give as values by a median 3%, and one in ten by over 14%, and it reversed the order's stability against small turns in 9 of the metals.", "The remaining notes are on the crystal's structure and ground state.", "The magnetic order is undecided, since the lowest states are too close to rank with confidence."]}, "run_times": {"this_property": ["r²SCAN single point (12 atoms, 72 k-points, spin-polarised, light settings): 12 s on 4 vCPUs (AMD EPYC).", "r²SCAN single point with exchange couplings (12 atoms, 576 k-points, spin-polarised): 9.1 min on 16 vCPUs (Intel Xeon).", "UppASD, classical Heisenberg Monte Carlo temperature scan with the model's ground state (4 spins and 2,288 couplings per cell, supercells of some thousands of spins): 14 min on 4 vCPUs (AMD EPYC).", "Together these used 3.4 vCPU-hours."]}}